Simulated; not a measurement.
{"step": "AlH(CH3)2* → AlH(CH3)* + CH3*", "covered_by": "Me-amd*, 5 in the cell, or 2.5 a nm²", "abbreviations": {"Me-amd": "N,N'-dimethylacetamidinate, C4H9N2"}, "face": "Al₃Sc(111)", "about": "Part of a network of reactions for the thermal atomic layer deposition of Al3Sc on itself. The slab was cut from the crystal at rev-vdW-DF2's lattice (a = 4.094 Å), and is 7.3 Å thick, with its lowest 50% of atoms held and Al and Sc outermost. In rev-vdW-DF2 it had the lowest surface energy of 9 endings of 5 low-index faces that aren't polar, each in its smallest cell, at chemical potentials midway between those of the film's equilibria with its two neighbouring solids. In rev-vdW-DF2's tests of this slab with Cl, CO and an adatom, a finer k-mesh than the energies' moved an energy of adsorption by up to 0.03 eV (2.3%), a wider cell (where the site was the same) by 0.04 eV (2.8%), and more held layers by 0.11 eV (7.6%), where the percentages are of those energies' mean size.", "method": "Plane-wave PAW DFT in our DFT code. rev-vdW-DF2 made the structures and vibrations, from starts that learned potentials proposed, and r²SCAN+rVV10, optB88-vdW and RPBE are single points on those structures. optB88-vdW is close kin to rev-vdW-DF2, so their agreement shows little. RPBE has no dispersion, so it binds large fragments too weakly, to the slab and to each other. A star marks what is adsorbed. Energies are electronic, with no zero-point energy unless they say so. PET-MAD ran with D3 dispersion. The slab is Al84Sc28, with its lowest 56 atoms held, in a cell of 2.03 nm² by 25 Å, with a dipole correction. Its k-mesh is 2×2 shifted for structures and 2×2 shifted for energies, which are extrapolated from a Gaussian smearing of 0.2 eV. Each energy had a search for lower electronic states. rev-vdW-DF2's also tested for a magnet, and the other methods have spin only where it found one. In a bond or a structure the slab's atoms are marked (s) and the layer's (l), and z is from the slab's highest atom under the layer alone. Atoms count as bonded within 1.22 times the sum of their covalent radii plus 0.1 Å, and hollows of different stacking aren't told apart. Wavenumbers are with the slab held still, so by the reduced mass the stretch of a bond to one of its atoms is too low, by up to about half where that atom is much the lighter. The layer is held still too, so the stretch of a heavy atom's bond to one of its light atoms can be several times too low. The layer's copies are spectators, and whatever the equation names is added to them. Every structure has that same count, which stay whole on the slab but are arranged anew, and its energy is taken against the layer alone, as its own search arranged it, which needn't be the lowest way. What is added can squeeze the spectators into the rest of a small cell, which can cost more than on a wide face at this coverage. Only a metal atom that is added, bare or in a complex, may bond to spectators, and not if one of its ligands is their like. Any other bond to one counts as another species, and so as another step. Whether such a layer would form, or last at a process's temperature, isn't tested here. Each reactant and product is at its lowest found, in a cell of its own with the whole layer. But AlH(CH3)2* was sought by landing the free molecule, so a lower form may lie behind a barrier. A path may pass through such a form, and the values still count from the given one.", "the_layer_alone_in_rev-vdW-DF2": {"copies_by_their_bonds": {"N to 1 Al; N to 1 Sc": 2, "C to 1 Al and 1 Sc; N to 1 Al and 1 Sc (×2)": 2, "C to 1 Sc; N to 1 Al and 1 Sc (×2)": 1}}, "search": "The learned potential PET-MAD began 18 scans and 40 guesses with the bonds half made, tried tops in 64 further arrangements of the spectators, and refined the lowest. DFT tried 3 of its lowest paths, and a lower one may exist. Moves between sites, of the spectators too, are taken to be faster than the step.", "known_errors": ["Against 15 barriers of small molecules on Ru, Rh, Ir and NiAl, derived from measurements (three are those of functionals that match molecular beams, one of them RPBE), the mean absolute error was 0.41 eV (46% of the mean size) in rev-vdW-DF2, 0.50 (55%) in r²SCAN+rVV10, 0.35 (39%) in optB88-vdW and 0.16 (18%) in RPBE. On average rev-vdW-DF2 put the 7 from the gas 0.56 eV (77%) too low, the 5 splittings on the surface 0.29 eV (31%) too low and the 3 recombinations 0.28 eV (22%) too high. In rev-vdW-DF2, 29 differences between them of over 0.2 eV (0.87 on average) were 58% off, and 86% had the right sign. So rev-vdW-DF2 missed our pass mark (0.2 eV and 25%, with differences under 50% off and 85% right in sign). RPBE met it. Trends between faces are barely tested. No measured case had a halogen, a precursor or a large ligand, or was on Mo or a silicide.", "In all 26 whole reactions that were checked against tabulated enthalpies (of metal halides, carbonyls and RuO₄), all four methods put the way from the gaseous precursor to the film too far uphill, by a mean 1.6 to 1.9 eV a molecule (47% to 57% of the mean size). Their spread doesn't show this error, and how it's shared among the steps is unknown.", "That check is of clean faces. Among spectators only two values were checked, water's binding among O on Ru and CO's barrier to burning among O on Rh (with 0.44 of a layer, against the measured 0.5), and the mean absolute error was 0.18 eV (20% of the mean size) in rev-vdW-DF2, 0.33 (37%) in r²SCAN+rVV10, 0.18 (21%) in optB88-vdW and 0.27 (30%) in RPBE. These are too few for a pass.", "A lower arrangement may exist. A fragment that is no step's reactant has seldom had such a start.", "Of 161 random states and tops on covered faces, a search twice as long from another seed found one lower by over 0.1 eV for 29 (18%), by 1.12 eV at most, and only a higher one for 25. It found one for 1 of the 2 that had none.", "In 14 random cases with no spin in the narrower cells, VASP's r²SCAN+rVV10 gave the saddles' heights over their two ends within 0.008 eV of this program's on average (1.0% of their mean size), and 0.04 eV at worst."], "outcome": "The top is a saddle that was converged on DFT's forces, with a negative curvature along its mode. DFT relaxations from its two sides gave the structures before and after it. Those could stop at 0.05 eV/Å, so either may be a shelf and no true minimum.", "top_above_the_reactants_eV": {"covered": {"rev-vdW-DF2": 0.81, "r²SCAN+rVV10": 1.12, "optB88-vdW": 0.72, "RPBE": -0.74, "range": "1.86 eV, 219% of their mean size (0.40 eV without RPBE)"}, "clean": {"rev-vdW-DF2": 0.45, "r²SCAN+rVV10": 0.53, "optB88-vdW": 0.42, "RPBE": 0.44}}, "top_above_the_free_molecule_eV": {"covered": {"rev-vdW-DF2": -0.82, "r²SCAN+rVV10": -0.78, "optB88-vdW": -0.96, "RPBE": -0.23, "range": "0.73 eV, 105% of their mean size (0.18 eV without RPBE)", "signs": "agree"}, "clean": {"rev-vdW-DF2": -1.17, "r²SCAN+rVV10": -1.28, "optB88-vdW": -1.17, "RPBE": -0.45}}, "top_above_the_products_eV": {"covered": {"rev-vdW-DF2": 0.68, "r²SCAN+rVV10": 0.84, "optB88-vdW": 0.57, "RPBE": -0.02, "range": "0.86 eV, 163% of their mean size (0.27 eV without RPBE)"}, "clean": {"rev-vdW-DF2": 0.65, "r²SCAN+rVV10": 0.71, "optB88-vdW": 0.62, "RPBE": 0.59}}, "reaction_energy_eV": {"covered": {"rev-vdW-DF2": 0.13, "r²SCAN+rVV10": 0.27, "optB88-vdW": 0.15, "RPBE": -0.72, "range": "0.99 eV, 312% of their mean size (0.14 eV without RPBE)", "signs": "differ, but only by RPBE's"}, "clean": {"rev-vdW-DF2": -0.2, "r²SCAN+rVV10": -0.18, "optB88-vdW": -0.2, "RPBE": -0.15}}, "rise_of_the_top_from_the_clean_face_eV": {"rev-vdW-DF2": 0.36, "r²SCAN+rVV10": 0.5, "optB88-vdW": 0.21, "RPBE": 0.22, "range": "0.29 eV, 90% of their mean size (0.29 eV without RPBE)", "signs": "agree"}, "entrance": "PET-MAD pressed the molecule through the layer onto the slab and lifted it off in several ways, and DFT relaxed only the highest point of the lowest one or two, with the height of its centre held and springs that keep its bonds from stretching far, which can raise it. A point whose layer then moved by over 0.8 Å is passed over, so the easiest way in may be lower. It lay 5.5 Å from the slab, and at -0.20 eV against the free molecule in rev-vdW-DF2. So no clear barrier over the gas was seen, but the potential may hide one further in. The layer moved by up to 0.5 Å in that relaxation, so a point further in may lie higher.", "rates": {"about": "By transition-state theory, at kT/h over the highest in free energy of the top and the two sides, with no tunnelling, diffusion or count of equivalent paths. Where two fragments meet, a constant is per site, and is to be multiplied by both coverages. The adsorbate's atoms vibrate harmonically on a rigid slab, with imaginary modes and those under 50 cm⁻¹ raised to that, which understates the entropy of what is loosely bound. They leave out the layer's own vibrations and the entropy of its arrangements.", "°C": [200, 300, 400], "forward": {"rev-vdW-DF2_zero_point_change_to_the_top_eV": 0.02, "rev-vdW-DF2_prefactor_over_the_top_at_300_°C_per_s": "1.1e+12", "log10_rate_constant_per_s": {"rev-vdW-DF2": [3.3, 4.8, 5.9], "r²SCAN+rVV10": [-0.1, 2.1, 3.5], "optB88-vdW": [4.2, 5.5, 6.5], "RPBE": [13.0, 13.1, 13.1], "range": [13.1, 11.0, 9.6], "range_without_RPBE": [4.3, 3.4, 3.0]}}, "backward": {"rev-vdW-DF2_zero_point_change_to_the_top_eV": 0.01, "rev-vdW-DF2_prefactor_over_the_top_at_300_°C_per_s": "1.5e+12", "log10_rate_constant_per_s": {"rev-vdW-DF2": [4.8, 6.1, 7.0], "r²SCAN+rVV10": [3.1, 4.6, 5.8], "optB88-vdW": [6.0, 7.1, 7.8], "RPBE": [5.5, 6.9, 7.9], "range": [2.9, 2.5, 2.1], "range_without_RPBE": [2.9, 2.5, 2.0]}}, "from_the_gas": {"about": "Of an ideal gas that is trapped at every collision, and then either leaves or takes this step, on 15 sites a nm². It assumes a free way to where the path begins, which may be a ready hole in the layer, so the real chance may be orders of magnitude lower.", "collisions_per_site_and_s_at_10_Pa": [11000.0, 9600.0, 8900.0], "log10_chance_per_collision_if_the_way_in_is_free": {"rev-vdW-DF2": [0.0, -0.1, -0.5], "r²SCAN+rVV10": [0.0, -0.2, -0.7], "optB88-vdW": [0.0, 0.0, -0.1], "RPBE": [-11.1, -9.9, -9.1], "range": [11.1, 9.9, 9.0], "range_without_RPBE": [0.0, 0.2, 0.6]}}}, "in_rev-vdW-DF2": {"apart": {"AlH(CH3)2*": "Al to 2 Al and 1 Sc; C to 1 Sc; H to 1 Al", "AlH(CH3)*": "Al to 2 Al and 1 Sc; H to 1 Sc", "CH3*": "C to 1 Al and 1 Sc; H to 1 Sc"}, "along_the_path": {"before": {"eV_against_the_top_on_the_structures_mesh": -0.46, "parting_Al1–C2_Å": 2.01, "bonded": "Al to 1 Al and 1 Sc; H to 1 Sc"}, "top": {"eV_against_the_top_on_the_structures_mesh": 0.0, "parting_Al1–C2_Å": 2.52, "bonded": "Al to 2 Al and 1 Sc; C to 1 Al; H to 1 Sc"}, "after": {"eV_against_the_top_on_the_structures_mesh": -0.17, "parting_Al1–C2_Å": 3.46, "bonded": "Al to 2 Al and 1 Sc; C to 1 Al; H to 1 Sc"}}, "at_the_top": {"bonds_to_the_slab_Å": {"Al1–Al(s)": [2.63, 2.83], "Al1–Sc(s)": [2.74], "C2–Al(s)": [2.13], "H10–Sc(s)": [2.03]}, "own_bonds_Å": {"Al1–C2": 2.52, "Al1–C6": 1.98, "Al1–H10": 1.67}, "bader_charge_e": -1.06, "bader_charges_e": {"Al1": 1.21, "C2": -0.75, "C6": -0.69}, "work_function_eV": {"the_layer_alone": 2.73, "with_it": 2.64}, "wavenumbers_cm-1": "138i 88 124 147 173 178 219 229 259 361 510 516 605 622 642 652 1085 1145 1159 1376 1402 1406 1412 1503 2893 2926 2954 2994 2998 3009", "to_the_nearest_spectators_Å": ["H5–H(l) 2.32", "H9–H(l) 2.46", "H3–N(l) 2.55"], "structure_Å": "Al1 0.00 0.00 1.79; C2 -2.40 0.13 2.55; H3 -3.44 0.48 2.70; H4 -1.81 0.77 3.23; H5 -2.37 -0.91 2.91; C6 0.66 -0.68 3.53; H7 1.41 0.02 3.94; H8 -0.14 -0.80 4.27; H9 1.16 -1.65 3.40; H10 0.14 1.65 1.53; Sc(s) 0.16 1.50 -0.50; Al(s) -0.31 -1.35 -0.45; Al(s) -2.46 0.37 0.43; H(l) -1.82 -2.99 2.03; H(l) 3.62 -1.78 3.42; N(l) -4.46 2.79 2.29"}}, "notes": ["Some of the clean face's values are from a cell of another width.", "Where a top lies below the reactants or the products, the barrier is only the rise to the higher of those.", "In RPBE the reactant lies above the free molecule at this structure, so barriers and rates from that state mean little there."], "doubts": ["Some of these results are doubtful; see the notes after them."], "notes_on_the_results": {"doubts": ["In rev-vdW-DF2 1 of 6 starts of AlH(CH3)2* on the clean face didn't stay as they were. The lowest of those became Al(CH3)2* + H*, 0.02 eV below the given state, which may be short-lived.", "In rev-vdW-DF2 1 of 5 starts of AlH(CH3)* on the clean face didn't stay as they were. The lowest of those became Al(CH3)* + H*, 0.14 eV above the given state, which may be short-lived.", "The top, with the layer, moves an atom of the slab by about 0.79 Å, so it doesn't simply lie on the face as that was cut."]}, "run_times": ["a search for a fragment's layers with the learned potential PET-MAD (247 atoms): 7,625 s on 16 vCPUs (AMD EPYC).", "anneals by molecular dynamics, and relaxations with a learned potential, and not DFT (187 atoms): 129 s on one shared H100.", "relaxations with a learned potential, and not DFT (187 atoms): 2 s on one shared H100.", "rev-vdW-DF2 relaxation of a slab in our DFT code, 5 runs (187 atoms): 319 to 645 s each on 16 vCPUs (AMD EPYC, Intel Xeon).", "rev-vdW-DF2 single point on a slab in our DFT code, with a search for lower electronic states, 4 runs (187 to 197 atoms): 49 to 371 s each on 16 vCPUs (AMD EPYC, Intel Xeon).", "a search for a fragment's poses with the learned potential PET-MAD (122 atoms): 1,360 s on 16 vCPUs (AMD EPYC).", "a search for a step's saddles with the learned potential PET-MAD, 2 runs (122 to 197 atoms): 907 to 2,217 s each on 16 vCPUs (Intel Xeon).", "a search for a fragment's poses among spectators with the learned potential PET-MAD (197 atoms): 2,367 s on 16 vCPUs (AMD EPYC).", "rev-vdW-DF2 search for a saddle and its ends in our DFT code, with the learned potential PET-MAD choosing the steps (197 atoms): 1,625 s on 16 vCPUs (Intel Xeon).", "r²SCAN+rVV10 single point on a slab in our DFT code, with a search for lower electronic states, 2 runs (187 to 197 atoms): 136 to 141 s each on 16 vCPUs (AMD EPYC).", "optB88-vdW single point on a slab in our DFT code, with a search for lower electronic states, 2 runs (187 to 197 atoms): 53 to 100 s each on 16 vCPUs (AMD EPYC).", "RPBE single point on a slab in our DFT code, with a search for lower electronic states, 2 runs (187 to 197 atoms): 40 to 47 s each on 16 vCPUs (AMD EPYC, Intel Xeon).", "rev-vdW-DF2 force constants of an adsorbate by finite differences in our DFT code, 2 runs (197 atoms): 692 to 1,126 s each on 16 vCPUs (AMD EPYC, Intel Xeon)."]}